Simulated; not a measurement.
{"formula": "Pt3Al2", "space_group": "P-3m1", "property": "Bader charges", "method": {"name": "r²SCAN, with Bader's analysis of the density", "program": "our DFT code", "known_error": "In our tests on over 100 crystals, our DFT code's and VASP's mean charges of an element differed by 0.01 e in the median, and by about 0.3 e at most, in perchlorates, where our DFT code's match a calculation with all the electrons."}, "notes": ["Sites are numbered by element in the order of the structure's list, and are given only where an element's atoms differ by 0.05 e or more.", "A Bader charge is not an oxidation state: in a salt it's usually smaller, and in an alloy it also counts how the atoms share the space.", "Our own script averages the atoms' charges, and gives any maximum of the density on a bond between two like atoms of a non-metal or metalloid to those atoms.", "Electrons between the atoms, as in an electride, count as an atom's unless the density has a maximum there.", "The values leave out spin–orbit coupling."], "caution": "The crystal's structure or ground state is in some doubt; see the notes after the results.", "values": {"mean_charges_e": {"Pt": -1.49, "Al": 2.23}, "charges_of_unlike_sites_e": {"Pt1": -1.6, "Pt2": -1.44}, "mean_basin_volumes_Å3": {"Pt": 22.9, "Al": 4.5}}, "structure": {"cell": {"a": 4.155, "c": 5.182}, "sites": [["Pt", "1a", 0, 0, 0], ["Pt", "2d", "1/3", "2/3", 0.3316], ["Al", "2d", "1/3", "2/3", 0.8163]], "relaxed_in": "r²SCAN", "starting_structure": "a calculated one from the Alexandria database"}, "ground_state": {"method": "r²SCAN", "program": "our DFT code", "energy_above_hull_meV_per_atom": 70, "magnetic_order": "none"}, "notes_on_the_results": {"notes": ["The remaining notes are on the crystal's structure and ground state.", "Another structure of this formula, one built by analogy with a form of Pt₃In₂, in space group P6_3/mmc, lies 7 meV per atom below the crystal."]}, "run_times": {"this_property": ["Our DFT code, r²SCAN single point with Bader charges (5 atoms, 1,152 k-points): 18 s on 4 vCPUs (Intel Xeon)."]}}